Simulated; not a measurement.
{"formula": "Sr2CuO2Cl2", "space_group": "I4/mmm", "property": "relaxed structure and ground state", "method": {"name": "RPBE", "program": "dft", "in_general": "The crystal is relaxed with density functional theory in a plane-wave PAW code, using RPBE, a GGA functional, with spin. DFT starts from a learned potential's guess (PET-MAD or PET-OMat) where that lies near the starting structure, and from the starting structure too where the guess goes far. A few collinear magnetic orders are tried wherever a moment survives, and the relaxation keeps the starting symmetry unless such an order lowers it. All this is at 0 K, for perfectly ordered crystals, without zero-point energy, spin–orbit coupling, a Hubbard U or long-range dispersion forces."}, "structure": {"cell": {"a": 3.998, "c": 19.758}, "sites": [["Sr", "4e", 0, 0, 0.4123], ["Cu", "2a", 0, 0, 0], ["O", "4c", 0, 0.5, 0], ["Cl", "4e", 0, 0, 0.1543]], "relaxed_in": "RPBE", "starting_structure": "a measured one from the Crystallography Open Database", "before_relaxation": {"space_group": "I4/mmm", "cell": {"a": 3.975, "c": 15.618}, "sites": [["Sr", "4e", 0, 0, 0.3922], ["Cu", "2a", 0, 0, 0], ["O", "4c", 0, 0.5, 0], ["Cl", "4e", 0, 0, 0.1832]]}}, "values": {"volume_Å3_per_atom": 22.56, "density_g_per_cm3": 3.59, "formation_energy_eV_per_atom": -1.955, "band_gap_eV": 0.0, "magnetic_order": "none"}, "measured": ["Measured at an unlisted temperature: a = 3.975 Å and c = 15.618 Å (Grande and Müller-Buschbaum, Zeitschrift für anorganische und allgemeine Chemie, 1975; COD 2002194). The relaxed volume is 28.0% larger. In the measured cell, the relaxed fractional coordinates put every atom within 0.46 Å of its measured place."], "notes_on_the_results": {"notes": ["Relaxed Sr₂CuO₂Cl₂: space group I4/mmm, 7 atoms in the primitive cell, 22.56 Å³ per atom, 3.59 g/cm³", "Neighbours: Sr has 4 O at 2.65 Å and 4 Cl at 3.12 Å. Cu has 4 O at 2.00 Å and 2 Cl at 3.05 Å. O has 2 Cu at 2.00 Å (180° apart) and 4 Sr at 2.65 Å. Cl has 1 Cu at 3.05 Å and 4 Sr at 3.12 Å. The shortest Sr–Cu distance is 3.32 Å, Sr–Sr 3.47 Å and Cu–Cu 4.00 Å.", "The strongest bonds, judged by their lengths, form layers, and the shortest contact between those is Cl–Cl at 4.72 Å.", "DFT ends in this structure from a learned potential's guess, which lay near the starting structure.", "Formation energy: −1.955 eV per atom, from fcc Sr (space group Fm-3m, ferromagnetic in RPBE, unlike the real metal), fcc Cu (space group Fm-3m), O₂ molecules and Cl₂ molecules.", "Magnetism: no moments.", "This is the lowest state found from five collinear starts. On the structure relaxed from parallel spins, rougher runs with fewer k-points give the states these energies in meV per Cu, by the share of Cu–Cu pairs that are opposed: all at 4.00 Å (0.2 μB on Cu), −11.5; no moments, 0. With each relaxed and with the full k-points, none of them keeps its moments.", "Band gap (RPBE): none, so it is a metal. The density of states at the Fermi level, averaged over about 0.1 eV, is 0.12 per eV per atom."]}, "run_times": {"this_calculation": ["RPBE single point, 9 runs: from 4 s (7 atoms, 100 k-points, spin-polarised, light settings) to 24 s (14 atoms, 100 k-points, spin-polarised, light settings) on 4 vCPUs, summing to 82 s.", "RPBE relaxation, 4 runs (7 atoms): from 18 s (256 k-points, spin-polarised, 4 steps) to 41 s (400 k-points, spin-polarised, 11 steps) on 4 vCPUs (Intel Xeon), summing to 2.0 min.", "RPBE relaxation, 3 runs: from 12 s (7 atoms, 800 k-points, 4 steps) to 45 s (14 atoms, 400 k-points, spin-polarised, 3 steps) on 16 vCPUs, summing to 90 s.", "RPBE relaxation, 2 runs (14 atoms, 280 k-points, spin-polarised, 4 steps): 3.2 to 6.0 min each on 16 vCPUs.", "RPBE single point, 2 runs (14 atoms, 280 k-points, spin-polarised): 85 s to 2.5 min each on 16 vCPUs.", "RPBE single point with band energies (7 atoms, 288 k-points, bands at 157 k-points): 10 s on 4 vCPUs (AMD EPYC).", "Together these used 4.2 vCPU-hours."]}}